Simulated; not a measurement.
{"formula": "La4SnSb", "space_group": "C2/c", "property": "Bader charges", "method": {"name": "r²SCAN, with Bader's analysis of the density", "program": "our DFT code", "known_error": "In our tests on over 100 crystals, our DFT code's and VASP's mean charges of an element differed by 0.01 e in the median, and by about 0.3 e at most, in perchlorates, where our DFT code's match a calculation with all the electrons."}, "notes": ["A Bader charge is not an oxidation state: in a salt it's usually smaller, and in an alloy it also counts how the atoms share the space.", "Our own script averages the atoms' charges, and gives any maximum of the density on a bond between two like atoms of a non-metal or metalloid to those atoms.", "Electrons between the atoms, as in an electride, count as an atom's unless the density has a maximum there.", "The values leave out spin–orbit coupling."], "caution": "The crystal's structure or ground state is in some doubt; see the notes after the results.", "structure": {"cell": {"a": 9.297, "b": 14.699, "c": 6.555, "beta": 116.08}, "sites": [["La", "8f", 0.1139, 0.1894, 0.0769], ["La", "8f", 0.1827, 0.42, 0.3079], ["Sn", "4e", 0, 0.9986, 0.25], ["Sb", "4e", 0, 0.6213, 0.25]], "relaxed_in": "r²SCAN", "starting_structure": "a calculated one from the Alexandria database"}, "values": {"mean_charges_e": {"La": 0.82, "Sn": -1.5, "Sb": -1.79}, "mean_basin_volumes_Å3": {"La": 30.9, "Sn": 35.8, "Sb": 41.6}}, "ground_state": {"method": "r²SCAN", "program": "our DFT code", "energy_above_hull_meV_per_atom": 112, "magnetic_order": "ferromagnetic", "kind_of_order_is_decided_in_this_method": false}, "notes_on_the_results": {"notes": ["The remaining notes are on the crystal's structure and ground state.", "The magnetic order is undecided, since the lowest states are too close to rank with confidence. DFT often gives a metal weak moments that the real one lacks, so this one's may not be real."]}, "run_times": {"this_property": ["Our DFT code, r²SCAN single point with Bader charges (12 atoms, 240 k-points, spin-polarised): 4.3 min on 16 vCPUs (Intel Xeon)."]}}